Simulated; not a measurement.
{"formula": "TaNb4Mo5", "space_group": "P4/mmm", "property": "optical response and colour of a metal", "method": {"name": "r²SCAN", "program": "dft", "known_error": "In our tests on 21 metals, its reflectance near 633 nm missed the measured one by 4 percentage points in the median, but by 19 to 28 in copper, TiN and AuAl₂, and in an earlier test by 38 in VN."}, "notes": ["The spectrum is that of independent particles, without local fields or spin–orbit coupling. The free electrons' damping isn't calculated, but taken as 0.1 eV. The transitions between bands are smeared by 0.1 eV, and their lifetimes, which would smooth peaks and dips, are left out.", "A reflectance is a flat surface's at normal incidence, and the colour is that of its mirror reflection in daylight. They and ε are means over polarisations. The film is free-standing and has that mean ε, and the sunlight is AM1.5G. The sphere is far smaller than the wavelength, and a value for a range is a mean over photon energy.", "The lowest plasmon is taken as the first energy at which ε₁ rises through zero with an ε₂ under 2, or under 5 if that zero is sharp. The strongest peak of energy loss can lie far higher. Over 8 eV ε₁ often grazes zero, so the plasmon can be many eV wide, and another zero could have counted. Its energy hasn't been tested against measurement."], "structure": {"cell": {"a": 3.217, "c": 16.087}, "sites": [["Ta", "1a", 0, 0, 0], ["Nb", "2g", 0, 0, 0.1998], ["Nb", "2g", 0, 0, 0.4], ["Mo", "1d", 0.5, 0.5, 0.5], ["Mo", "2h", 0.5, 0.5, 0.1001], ["Mo", "2h", 0.5, 0.5, 0.3]], "relaxed_in": "r²SCAN", "starting_structure": "a calculated one from the Alexandria database"}, "values": {"unscreened_plasma_energy_of_free_electrons_eV": 8.02, "least_unscreened_plasma_energy_over_polarisations_eV": 7.74, "polarisation_of_plasmon_and_onset": "none, as they are those of the mean ε", "lowest_plasmon_eV": 11.01, "interband_onset_eV": null, "reflectance_percent": {"450 nm": 56, "550 nm": 53, "633 nm": 57, "650 nm": 58}, "permittivity_at_633_nm": {"ε1": -3.5, "ε2": 19}, "interband_ε2": {"0.5 eV": 49, "0.75 eV": 33, "1 eV": 28, "1.25 eV": 28, "1.5 eV": 26, "2 eV": 18, "3 eV": 21, "5 eV": 20}, "plasmonic_quality_−ε1/ε2_at_633_nm": 0.18, "colour_CIELAB": {"L*": 78, "a*": 3, "b*": -2, "C*": 4}, "sunlight_absorbed_by_an_opaque_piece_percent": 32, "daylight_through_a_10_nm_film_percent": 22, "width_of_hyperbolic_range_eV": 0.0, "absorption_of_a_small_sphere_in_water_um2_per_um3": {"400 to 700 nm": 12, "700 to 1350 nm": 3.8}, "mean_interband_ε2_from_800_to_2500_nm": 31}, "ground_state": {"method": "r²SCAN", "program": "dft", "energy_above_hull_meV_per_atom": 2, "magnetic_order": "none"}, "notes_on_the_results": {"notes": ["The free electrons' plasma energy is 8.02 eV (8.2 across c and 7.7 along c). The mean ε₁ first rises through zero at 2.16 eV, but with an ε₂ of 20 that is too damped to count as a plasmon. The lowest zero that is sharp, or has little loss, is the plasmon at 11.01 eV.", "Up to 8 eV, the mean ε₂ of the transitions between bands has local peaks of 24 at 2.7 eV and 25 at 4.1 eV. It is already over 1 at 0.3 eV, the lowest energy that is looked at, so no onset is given. A clear window, in which it stays under 1 just above the plasmon, is looked for only where the plasmon lies under 5 eV.", "The absorption of a small sphere of it in water has no strong, clear peak between 0.5 and 5 eV, but rises to 26 μm² per μm³ by 5 eV. The sphere's plasmon needs ε₁ near −3.5 and a small ε₂."]}, "run_times": {"this_property": ["r²SCAN single point with independent-particle optics (10 atoms, 392 k-points, 170 bands, k·p interpolation between the k-points): 3.1 min on 4 vCPUs (AMD EPYC)."]}}